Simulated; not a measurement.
{"formula": "C", "space_group": "Fd-3m", "property": "point defect", "of": {"defect": "Ge on C's site"}, "method": {"name": "r²SCAN supercell at one k-point, searched from several starting structures in PBEsol, relaxed in VASP, given its energies by single points in our DFT code, corrected for its size, and set against HSE06's band edges, with VASP's changes of energy in a larger supercell of 280 atoms", "program": "VASP 6.6.1 for the supercells' structures, with our DFT code for their energies, our DFT code for the band edges and the permittivity, and pydefect 0.10.1 for the correction", "known_error": "This sort of defect wasn't checked systematically, but donors' levels deeper than 0.1 eV were 0.4 eV from measured ones on average, and anion vacancies' 0.6 eV; formation energies were 0.5 eV off for Schottky and Frenkel pairs, nearly all in halides, and a like calculation of neutral oxygen vacancies was 0.8 eV off; those tests had no larger supercell. All those tests but the oxygen vacancies' had VASP's energies for the supercells, and not our DFT code's. The cells weren't relaxed again in our DFT code, which would usually change the energies only slightly."}, "notes": ["The remaining notes are on the crystal's structure and ground state.", "A real form can lie above another if it is made at high pressure or temperature. DFT can also misrank two forms, as r²SCAN puts rutile above anatase, and hcp Co above bcc.", "The gap in r²SCAN is typically 20 to 30% too narrow, by our tests."], "caution": "Some of these results are doubtful; see the notes after them.", "structure": {"origin_choice": 2, "cell": {"a": 3.56}, "sites": [["C", "8a", 0.125, 0.125, 0.125]], "relaxed_in": "r²SCAN", "starting_structure": "a measured one from the Crystallography Open Database"}, "values": {"host_band_gap_eV": 5.3, "stable_charges": [0], "transition_levels": [], "formation_energy_with_fermi_level_at_valence_band_top_eV": {"+1": 7.06, "0": 6.8}, "formation_energy_with_fermi_level_in_mid_gap_eV": 6.8, "growth_for_these_energies": {"favours_the_defect": "most", "chemical_potentials_from_elements_at_0_K_eV": {"Ge": 0.0, "C": 0.0}, "in_equilibrium_with": ["the phases into which the crystal would decompose, in its place", "elemental C", "elemental Ge"]}}, "ground_state": {"method": "r²SCAN", "program": "our DFT code", "energy_above_hull_meV_per_atom": 113, "magnetic_order": "none"}, "notes_on_the_results": {"notes": ["Charges from +2 to −2 were calculated, in a supercell of 128 atoms whose images lie 10.1 Å apart. There, at one mean-value k-point, away from Γ, VASP relaxed 14 defect structures with PBEsol, and then, with r²SCAN, the best at each charge that the defect held. A relaxation stops, often at its first step in the second functional, once it is predicted to gain under 4 meV more in the first or 8 meV in the second, and that gain is counted. One that runs out of steps may have up to 50 meV left. The size correction (after Kumagai and Oba) uses a static permittivity of 5.8.", "Aligned by the mean electrostatic potential, HSE06's valence-band top lies 0.60 eV below r²SCAN's, and its conduction-band bottom 0.38 eV above r²SCAN's, whose gap is 4.32 eV with the supercell's settings. Unless it is said below, a deep level stays put while those edges move, so its depth changes by that edge's shift.", "The formation energies and levels are from single points in our DFT code with r²SCAN, at the same k-point, on the structures that VASP relaxed: the perfect cell's and the defect's at charges of +1 and 0. The elements' energies are our DFT code's too, as the chemical potentials are. The structures, the spins, the orbitals that decide which states count and the changes in the larger supercell are VASP's. So are r²SCAN's own gap and band edges above.", "With r²SCAN, VASP also relaxed the states that are stable or nearly so in a larger supercell, of 280 atoms whose images lie 12.8 Å apart, and corrected them likewise. That changed their energies by −0.22 eV at +1 and −0.20 eV at 0. The results include those changes, while the structures and any other state's energy are the first cell's. Counting from the valence-band top, the first cell alone gave no level in the gap. A still larger cell might move the formation energy by up to as much again, either way.", "The defect is neutral at every Fermi level, with no level in the gap. No positive state was found to be stable in the gap (though the crossing (+1/0) lies only 0.25 eV inside the valence band).", "At a charge of 0, it has 4 C at 1.77 Å, where C had 4 C at 1.54 Å.", "These energies put the crystal 113 meV per atom above its competing phases of other formulas, so it is taken as level with them, which narrows the chemical potentials' range or fixes them.", "No growth is in equilibrium with so unstable a crystal. Its own atoms' chemical potentials are on average 0.11 eV higher than those that are used, and one element's may be many times that, which would shift the formation energies, but not the levels. The supercell's shape and volume were held, and the strain around this Ge reaches its images, so the formation energies may be too high or too low.", "At a charge of +1, where it isn't stable, the last carriers may be the band's own, which only so small a cell holds near the defect. Only the nearest neighbours are listed, so longer bonds may be left out. HSE06 often makes so wide a gap too narrow, by a few tenths of an eV or, in the widest, by over 2 eV, so levels may lie further from one edge or both than is given, and one just inside the true gap may be missed. The edges' error also passes into the formation energies of charged states, and of those with a shallow or localised carrier.", "The functionals r²SCAN and HSE06 agree that this defect stays neutral, with no donor or acceptor level. The defect has no settled list of charges in DD-RSH-CAM. These results aren't independent: each hybrid starts from r²SCAN's structures and spins and tries no other charge, and r²SCAN takes HSE06's band edges. The programs differ too, since r²SCAN's energies are our DFT code's and a hybrid's are VASP's, which can account for part of any disagreement.", "The remaining notes are on the crystal's structure and ground state.", "Another structure of this formula, a measured one (COD 1200018) in space group R-3m, whose strongest bonds, judged by their lengths, form layers, lies 113 meV per atom below the crystal."]}, "run_times": {"this_property": ["Our DFT code, r²SCAN single point, 4 runs: from 3 s (2 atoms, 9×9×9 k-mesh) to 32 s (128 atoms, 1 k-point, spin-polarised, charged cell) on 4 vCPUs, summing to 62 s.", "Our DFT code, HSE06 single point with band energies (2 atoms, 432 k-points, bands at 2 k-points): 3 s on 16 vCPUs (Intel Xeon).", "Our DFT code, r²SCAN single point with band energies (2 atoms, 12×12×12 k-mesh, bands at 4 k-points): 2 s on 4 vCPUs (AMD EPYC).", "Our DFT code, r²SCAN DFPT Γ-point phonons, permittivity and Born charges with their ground state (2 atoms, 9×9×9 k-mesh, further k-points of its own for the field's response): 4 s on 4 vCPUs (AMD EPYC).", "pydefect, finite-size charge corrections, 13 runs: 1 to 3 s each on 4 vCPUs (AMD EPYC), summing to 27 s.", "Its runs, timed or not, include those on the perfect crystal, and any on an element, but not those behind its hull of competing phases."]}}